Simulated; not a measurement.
{"formula": "La3Ni2Si7", "space_group": "Cmmm", "property": "relaxed structure and formation energy", "method": {"name": "r²SCAN", "program": "dft", "known_error": "On alloys and other crystals with few anions or none in our tests, it missed measured formation enthalpies by 0.05 eV per atom and volumes by 1.5% on average. Its competing phases and elements may have used any of our builds. Put on one zero, their energies agreed within 0.13 meV per atom in nine of ten, but about one magnetic run in fifty ended in another state."}, "notes": ["A learned potential took the relaxation's first steps, and DFT finished it. No distortion of lower symmetry was looked for, except any that an order of spins or orbitals brings, so the crystal may be unstable against one.", "The hull is built from a list of measured and predicted phases of these elements, in the same method. Most of those were relaxed by a learned potential and then loosely by DFT, which in a few left the potential's cell as it was.", "In our tests the cohesive energies of 22 transition metals missed by 0.4 eV per atom on average, and a compound carries its elements' errors in proportion.", "The states at the Fermi level are averaged over about 0.1 eV.", "A label such as La1 counts that element's sites, in the structure's order.", "The formation energy is relative to double hcp La, ferromagnetic fcc Ni and diamond Si.", "Our list of phases has no other structure of this formula, so none was compared."], "structure": {"cell": {"a": 4.143, "b": 25.372, "c": 4.251}, "sites": [["La", "2a", 0, 0, 0], ["La", "4j", 0, 0.3166, 0.5], ["Ni", "4i", 0, 0.1281, 0], ["Si", "2c", 0.5, 0, 0.5], ["Si", "4i", 0, 0.2225, 0], ["Si", "4i", 0, 0.4112, 0], ["Si", "4j", 0, 0.0885, 0.5]], "relaxed_in": "r²SCAN", "before_relaxation": {"source": "a calculated one from the Open Quantum Materials Database", "space_group": "Cmmm", "cell": {"a": 4.14, "b": 25.308, "c": 4.24}, "sites": [["La", "2a", 0, 0, 0], ["La", "4j", 0, 0.3165, 0.5], ["Ni", "4i", 0, 0.1285, 0], ["Si", "2c", 0.5, 0, 0.5], ["Si", "4i", 0, 0.2227, 0], ["Si", "4i", 0, 0.4116, 0], ["Si", "4j", 0, 0.0882, 0.5]]}}, "values": {"formation_energy_eV_per_atom": -0.598, "energy_above_hull_meV_per_atom": 136, "cohesive_energy_eV_per_atom": 5.08, "band_gap_eV": 0.0, "states_at_fermi_level_per_eV_per_atom": 0.31, "unenhanced_sommerfeld_coefficient_mJ_per_K2_per_mol_of_atoms": 0.74, "density_g_per_cm3": 5.43, "volume_Å3_per_atom": 18.62, "magnetic_order": "none", "dimensions_of_bonding": 3, "is_polar": false, "nearest_neighbours_Å": {"Ni–Si": 2.3, "La–Si": 2.97}, "neighbours": {"La1": "12 Si (4 at 2.97, 4 at 3.06 and 4 at 3.09 Å) and 2 Ni at 3.25 Å", "La2": "10 Si at 3.13 to 3.21 Å, 4 Ni at 3.28 Å and 2 La at 3.96 Å", "Ni": "5 Si (2 at 2.30, 2 at 2.35 and 1 at 2.39 Å) and 5 La (1 at 3.25 and 4 at 3.28 Å)", "Si1": "4 La at 2.97 Å", "Si2": "1 Ni at 2.39 Å, 2 Si at 2.50 Å and 6 La (4 at 3.13 and 2 at 3.20 Å)", "Si3 and Si4": "2 Ni at 2.30 to 2.35 Å (129° apart), 6 Si at 2.97 to 3.10 Å and 4 La at 3.06 to 3.21 Å"}, "lowest_mixture_of_other_formulas": [{"formula": "La3Ni3Si7", "space_group": "Amm2", "share_of_atoms": 0.722, "formation_energy_eV_per_atom": -0.771, "structure_is_from": "the Materials Project"}, {"formula": "LaSi2", "space_group": "I4_1/amd", "share_of_atoms": 0.25, "formation_energy_eV_per_atom": -0.705, "structure_is_from": "the Materials Project"}, {"formula": "Si", "share_of_atoms": 0.028}], "energy_above_that_mixture_meV_per_atom": 136}, "notes_on_the_results": {"notes": ["The relaxed crystal is itself among the listed phases, one built by analogy with a form of La₃Ni₂Sn₇.", "No lower state came from starting with parallel or opposed spins."]}, "run_times": {"relaxation_and_ground_state": ["The learned potential PET-OMat, first guess at the structure, which DFT may not use (12 atoms): 8 s on 4 vCPUs (AMD EPYC).", "r²SCAN single point, 7 runs (12 atoms): from 23 s (160 k-points, light settings) to 69 s (160 k-points, spin-polarised, light settings) on 4 vCPUs (Intel Xeon), summing to 4.7 min.", "r²SCAN single point, 6 runs: from 15 s (24 atoms, 80 k-points, spin-polarised, light settings) to 29 s (24 atoms, 144 k-points, spin-polarised, light settings) on 16 vCPUs, summing to 2.3 min.", "r²SCAN relaxation (12 atoms, 243 k-points, 5 steps): 19 s on 16 vCPUs (Intel Xeon).", "r²SCAN single point with band energies (12 atoms, 200 k-points, bands at 179 k-points): 25 s on 16 vCPUs (Intel Xeon).", "Together these used 67 vCPU-minutes."]}}